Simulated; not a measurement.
{"formula": "C13H10BrF3N2O2", "space_group": "P-1", "property": "effective masses", "method": {"name": "r²SCAN+rVV10 without spin–orbit coupling or phonons, as the bare bands' conductivity masses, averaged over each edge's carriers at 300 K", "program": "The DFT code and BoltzTraP2 26.3.1"}, "notes": ["A carrier's mass is the harmonic mean over directions.", "The distance to the next band is the least at one k-point, among the states within 0.1 eV of the edge.", "A density-of-states mass gives the effective density of states at 300 K, and can lie under the conductivity mass where a band isn't parabolic.", "Coordinates of k are in the reciprocal axes of the conventional cell.", "The remaining notes are on the crystal's structure and ground state.", "In a crystal of molecules, the gap in r²SCAN+rVV10 was typically 35 to 45% narrower than by G₀W₀ in our tests."], "caution": "The crystal's structure or ground state is in some doubt; see the notes after the results.", "values": {"electron_mass_mₑ": 6.5, "electron_masses_by_direction_mₑ": {"at 15° from the normal to the ac plane": 3.9, "at 16° from a": 6.3, "at 9° from the normal to the ab plane": 25}, "electron_density_of_states_mass_mₑ": 5.0, "effective_density_of_conduction_states_at_300_K_per_cm3": 2.8e+20, "conduction_bottom_at": "zone-boundary point k = (0.5, 0.5, 0)", "distance_to_the_next_conduction_band_eV": 0.17, "hole_mass_mₑ": 5.4, "hole_masses_by_direction_mₑ": {"at 5° from b": 2.1, "at 6° from the normal to the bc plane": 20, "at 3° from c": 42}, "hole_density_of_states_mass_mₑ": 5.5, "effective_density_of_valence_states_at_300_K_per_cm3": 3.2e+20, "valence_top_at": "zone-boundary point k = (0.5, 0.5, 0.5)", "distance_to_the_next_valence_band_eV": 0.28}, "structure": {"cell": {"a": 7.972, "b": 7.847, "c": 11.791, "alpha": 89.35, "beta": 75.73, "gamma": 63.63}, "sites": [["C", "2i", 0.006, 0.263, 0.4802], ["C", "2i", 0.0674, 0.8916, 0.3413], ["C", "2i", 0.0984, 0.465, 0.2162], ["C", "2i", 0.1295, 0.7666, 0.4242], ["C", "2i", 0.1181, 0.363, 0.3237], ["C", "2i", 0.2021, 0.9101, 0.2489], ["C", "2i", 0.2187, 0.7528, 0.9384], ["C", "2i", 0.2481, 0.8229, 0.8193], ["C", "2i", 0.2771, 0.2483, 0.3648], ["C", "2i", 0.3283, 0.6658, 0.4153], ["C", "2i", 0.399, 0.8042, 0.2403], ["C", "2i", 0.4647, 0.6838, 0.3238], ["C", "2i", 0.4868, 0.1815, 0.3271], ["H", "2i", 0.0861, 0.0264, 0.652], ["H", "2i", 0.0637, 0.8037, 0.9795], ["H", "2i", 0.155, 1.0062, 0.1841], ["H", "2i", 0.1772, 0.9791, 0.8241], ["H", "2i", 0.1983, 0.7654, 0.7577], ["H", "2i", 0.2814, 0.1004, 0.516], ["H", "2i", 0.2789, 0.8052, 0.9953], ["H", "2i", 0.2891, 0.5968, 0.9312], ["H", "2i", 0.3732, 0.5712, 0.4811], ["H", "2i", 0.3815, 0.3951, 0.6825], ["O", "2i", 0.4046, 0.9227, 0.6168], ["O", "2i", 0.4556, 0.7562, 0.7723], ["N", "2i", 0.0471, 0.6293, 0.6051], ["N", "2i", 0.2002, 0.1881, 0.4649], ["Br", "2i", 0.4201, 0.1776, 0.8915], ["F", "2i", 0.0654, 0.3674, 0.7581], ["F", "2i", 0.0802, 0.3608, 0.1328], ["F", "2i", 0.2453, 0.5025, 0.1661]], "relaxed_in": "r²SCAN+rVV10", "starting_structure": "a measured one from the Crystallography Open Database"}, "ground_state": {"method": "r²SCAN+rVV10", "program": "dft", "energy_above_hull_meV_per_atom": 284, "magnetic_order": "none"}, "notes_on_the_results": {"notes": ["The remaining notes are on the crystal's structure and ground state.", "The crystal's relaxation moved far from the starting structure.", "Its volume ends 9% smaller than in the measured structure from which it began. The calculation leaves out thermal and zero-point expansion."], "on_the_method": {"known_error": "We have no test on crystals of molecules or on bands as narrow as its electrons' and holes', whose masses depend strongly on the functional, and whose real carriers often hop as small polarons."}}, "run_times": {"this_property": ["r²SCAN+rVV10 single point with band energies, 5 runs (62 atoms, 18 k-points): from 37 s (bands at 46 k-points) to 94 s (bands at 320 k-points) on 16 vCPUs (Intel Xeon), summing to 5.8 min.", "BoltzTraP2, band interpolation and Boltzmann transport (62 atoms, 4 bands, 426 irreducible k-points): 6 s on 4 vCPUs (AMD EPYC).", "Together these used 93 vCPU-minutes."]}}